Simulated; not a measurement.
{"formula": "Nb2Mn3Al", "space_group": "P6_3/mmc", "property": "magnetic ground state among collinear orders", "method": {"name": "r²SCAN", "program": "dft", "known_error": "On metals of V to Ni other than oxides and halides in our tests, it told rightly whether a magnet has a net moment or is an antiferromagnet in 82 of 96, made strong magnets' net moments 14% too large on average, and gave moments to 13 of 22 that have no magnetic order. Its competing phases and elements may have used any of our builds. Put on one zero, their energies agreed within 0.13 meV per atom in nine of ten, but about one magnetic run in fifty ended in another state."}, "notes": ["The moments are spins alone, and a site's is that within a sphere whose radius is about 0.4 of its atom's shortest bond.", "Plain r²SCAN's moments in the antiferromagnetic metals that we tested were about right where the measured ones are large, but 1 to 2 μB too high where those are about 2 μB or less. Plain r²SCAN also gives moments, small or large, to many metals that have no magnetic order."], "caution": "Some of these results are doubtful; see the notes after them.", "values": {"magnetic_order": "antiferromagnetic", "kind_of_order_is_decided_in_this_method": true, "net_moment_μB_per_formula_unit": 0.0, "site_moments_μB": {"Nb": [0.26, -0.26], "Mn": [2.83, -2.83, 2.78, -2.78]}, "list_of_orders": [{"order": "the ground state's order (spins opposed in 2/3 of the Mn–Mn pairs at 2.41 Å, 2/3 at 2.57 Å, 2/3 at 4.31 Å and 1/3 at 4.39 Å)", "energy_meV_per_magnetic_atom": -190}, {"order": "spins opposed in 2/3 of the Mn–Mn pairs at 2.41 Å, 2/3 at 2.57 Å, 2/3 at 4.31 Å and 2/3 at 4.39 Å", "energy_meV_per_magnetic_atom": -144}, {"order": "spins opposed in 2/3 of the Mn–Mn pairs at 2.41 Å, 2/3 at 2.57 Å, 1/3 at 4.31 Å and 1/3 at 4.39 Å", "energy_meV_per_magnetic_atom": -124}, {"order": "spins opposed in 2/3 of the Mn–Mn pairs at 2.41 Å, none at 2.57 Å, 2/3 at 4.31 Å and all at 4.39 Å", "energy_meV_per_magnetic_atom": -103}, {"order": "parallel spins on Mn with Nb opposed", "energy_meV_per_magnetic_atom": 0}]}, "structure": {"cell": {"a": 4.978, "c": 8.262}, "sites": [["Nb", "4f", "1/3", "2/3", 0.0651], ["Mn", "6h", 0.8282, 0.6564, 0.25], ["Al", "2a", 0, 0, 0]], "relaxed_in": "r²SCAN", "starting_structure": "a calculated one from the Alexandria database"}, "ground_state": {"method": "r²SCAN", "program": "dft", "energy_above_hull_meV_per_atom": 0}, "notes_on_the_results": {"notes": ["By their coarse meshes of k-points, the list's energies can be several meV off.", "Spins are opposed in 2/3 of the Mn–Mn pairs at 2.41 Å and in 2/3 at 2.57 Å. The spins form alternating (111) layers, 1.2 Å apart.", "This is the lowest state found from 30 collinear starts. The list's distances and energies, per Mn, are from rougher runs with fewer k-points, on one structure close to the final one. With the two compared states relaxed and with the full k-points, this state lies 185 meV per Mn below the state whose large Mn spins are parallel. The list leaves out further states, from −101 up.", "By our own fit to the orders' energies, the couplings compete. So a non-collinear order, which this search leaves out, is likely to be lower.", "In its magnetic order, a distortion strains the crystal by up to 1.9% and shifts atoms by up to 0.03 Å, which is averaged out in the structure that is given."]}}